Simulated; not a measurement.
{"formula": "C24H24CoN6O4", "space_group": "P-1", "property": "effective masses", "method": {"name": "r²SCAN+rVV10 without spin–orbit coupling or phonons, as the bare bands' conductivity masses, averaged over each edge's carriers at 300 K", "program": "The DFT code and BoltzTraP2 26.3.1", "known_error": "We have no test on magnets or on bands as narrow as its electrons' and holes', whose masses depend strongly on the functional, and whose real carriers often hop as small polarons."}, "notes": ["A carrier's mass is the harmonic mean over directions.", "The distance to the next band is the least at one k-point, among the states within 0.1 eV of the edge.", "A density-of-states mass is that of one band with both spins which would hold as many carriers.", "The moments are held in their order, which a real crystal may have lost at 300 K. Another order, even of nearly the same energy, can halve or double a heavy mass.", "Values are capped at 50 mₑ. A heavier mass is only rough, and the interpolation's noise can make it far too light.", "Coordinates of k are in the reciprocal axes of the conventional cell.", "The remaining notes are on the crystal's structure and ground state.", "Without a U, the gap in r²SCAN+rVV10 of a compound with moments on an open d shell can be several times too narrow.", "r²SCAN+rVV10 can choose the wrong magnetic order, or give one to a crystal that really has none."], "caution": "Some of these results are doubtful; see the notes after them.", "values": {"electron_mass_mₑ": 20, "electron_masses_by_direction_mₑ": {"at 7° from b": 11, "at 6° from a": 18, "normal to the ab plane": "over 50"}, "electron_density_of_states_mass_mₑ": 6.0, "effective_density_of_conduction_states_at_300_K_per_cm3": 3.7e+20, "conduction_bottom_at": "zone-boundary point k = (0, 0.5, 0)", "distance_to_the_next_conduction_band_of_its_spin_eV": 0.22, "distance_to_the_conduction_bottom_of_the_other_spin_eV": 0.3, "hole_mass_mₑ": 13, "hole_masses_by_direction_mₑ": {"along a": 4.5, "at 4° from the normal to the ac plane": "over 50", "normal to the ab plane": "over 50"}, "hole_density_of_states_mass_mₑ": 7.6, "effective_density_of_valence_states_at_300_K_per_cm3": 5.2e+20, "valence_top_at": "Γ", "distance_to_the_next_valence_band_of_its_spin_eV": 0.02, "distance_to_the_valence_top_of_the_other_spin_eV": 0.6}, "structure": {"cell": {"a": 5.002, "b": 9.196, "c": 11.423, "alpha": 92.64, "beta": 87.97, "gamma": 77.3}, "sites": [["N", "2i", 0.1003, 0.9205, 0.166], ["N", "2i", 0.1034, 0.8025, 0.3269], ["N", "2i", 0.3098, 0.8759, 0.3356], ["H", "2i", 0.0202, 0.5708, 0.6707], ["H", "2i", 0.0728, 0.2121, 0.508], ["H", "2i", 0.1182, 0.345, 0.6151], ["H", "2i", 0.1914, 0.2143, 0.8004], ["H", "2i", 0.132, 0.407, 0.9034], ["H", "2i", 0.2772, 0.31, 0.2651], ["H", "2i", 0.1958, 0.6623, 0.87], ["H", "2i", 0.3006, 0.7971, 0.7092], ["H", "2i", 0.1983, 0.4985, 0.2327], ["H", "2i", 0.1769, 0.8718, 0.5769], ["H", "2i", 0.4406, 0.0136, 0.2111], ["H", "2i", 0.4794, 0.1453, 0.3936], ["Co", "1a", 0, 0, 0], ["C", "2i", 0.0197, 0.1698, 0.7741], ["C", "2i", 0.0325, 0.7121, 0.4204], ["C", "2i", 0.1949, 0.4221, 0.303], ["C", "2i", 0.2787, 0.6036, 0.4615], ["C", "2i", 0.2964, 0.4472, 0.9437], ["C", "2i", 0.2997, 0.9457, 0.2367], ["C", "2i", 0.3295, 0.5902, 0.926], ["C", "2i", 0.3545, 0.4607, 0.4048], ["C", "2i", 0.3493, 0.7993, 0.6152], ["C", "2i", 0.4264, 0.2029, 0.0408], ["C", "2i", 0.4232, 0.6448, 0.5562], ["C", "2i", 0.4663, 0.3557, 0.0176], ["O", "2i", 0.1927, 0.1777, 0.0241], ["O", "2i", 0.3739, 0.8883, 0.9199]], "relaxed_in": "r²SCAN+rVV10", "starting_structure": "a measured one from the Crystallography Open Database"}, "ground_state": {"method": "r²SCAN+rVV10", "program": "dft", "energy_above_hull_meV_per_atom": 187, "magnetic_order": "ferromagnetic", "kind_of_order_is_decided_in_this_method": false}, "notes_on_the_results": {"notes": ["Electrons, whose edge lies at the zone-boundary point k = (0, 0.5, 0): 10.7 mₑ at 7° from b, 17.8 at 6° from a and 1600 normal to the ab plane, with a harmonic mean of 20.0. Their density-of-states mass, that of one band with both spins which would hold as many carriers as all their valleys do, is 5.98 mₑ. At the edge's own wavevector, the next band of its spin lies 0.46 eV higher. Among the states within 0.1 eV of the edge, that vertical distance falls to about 0.22 eV. The other spin's edge lies about 0.30 eV higher.", "The valence band comes within 0.02 eV of its top at the zone-boundary point k = (0, 0.5, 0) too.", "Holes, whose edge lies at Γ: 4.53 mₑ along a, 180 at 4° from the normal to the ac plane and 2400 normal to the ab plane, with a harmonic mean of 13.2. Their band comes within 0.02 eV of that edge at the zone-boundary point k = (0, 0.5, 0), where the gap counts as direct. Their density-of-states mass, that of one band with both spins which would hold as many carriers as all their valleys do, is 7.56 mₑ. At the edge's own wavevector, the next band of its spin lies 0.18 eV lower. Among the states within 0.1 eV of the edge, that vertical distance falls to about 0.02 eV. The other spin's edge lies about 0.60 eV lower.", "HSE06 puts the conduction bottom at zone-boundary point k = (0.5, 0.5, 0), so the electrons' masses may differ from these.", "HSE06 puts the valence top at zone-boundary point k = (0.5, 0, 0.5), so the holes' masses may differ from these.", "The gap of these bands, 1.68 eV, is well under HSE06's, 3.77, but HSE06 can overstate the gaps of such compounds, so either may be the nearer.", "The remaining notes are on the crystal's structure and ground state.", "Its volume ends 5% smaller than in the measured structure from which it began.", "The magnetic order is undecided, since the lowest states are too close to rank with confidence."]}, "run_times": {"this_property": ["r²SCAN+rVV10 single point with band energies, 4 runs (59 atoms, 96 k-points, spin-polarised): from 83 s (bands at 55 k-points) to 3.4 min (bands at 320 k-points) on 16 vCPUs (AMD EPYC), summing to 10 min.", "BoltzTraP2, band interpolation and Boltzmann transport (59 atoms, 5 bands, 322 irreducible k-points): 3 s on 4 vCPUs (AMD EPYC).", "Together these used 2.7 vCPU-hours."]}}